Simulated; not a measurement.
{"formula": "AgCu2TaSe4", "space_group": "P-42m", "property": "point defect", "of": {"defect": "Ta on Cu's site"}, "method": {"name": "r²SCAN+rVV10 supercell at one k-point, searched from several starting structures in PBEsol, corrected for its size, and set against HSE06's band edges", "program": "VASP 6.6.1, with our DFT code for the band edges and the permittivity, our DFT code for the search for higher spins, and pydefect 0.10.1 for the correction"}, "notes": ["Charges from +4 to −2 were calculated, in a supercell of 48 atoms whose images lie 10.0 Å apart. There, at one mean-value k-point, away from Γ, VASP relaxed 25 defect structures with PBEsol, and then, with r²SCAN+rVV10, the best at each charge that the defect held. A relaxation stops, often at its first step in the second functional, once it is predicted to gain under 4 meV more in the first or 8 meV in the second, and that gain is counted. One that runs out of steps may have up to 50 meV left. The size correction (after Kumagai and Oba) uses a static permittivity of 6.1 to 6.7 by axis.", "Where Ta has a partly filled d or f shell, its levels are less sure, since r²SCAN misplaces such a shell.", "The remaining notes are on the crystal's structure and ground state.", "r²SCAN+rVV10 puts Cu's and Ag's filled d levels too high, so such a compound's gap is typically 0.6 to 1.1 eV too narrow, and can close."], "caution": "Some of these results are doubtful; see the notes after them.", "structure": {"cell": {"a": 5.651, "c": 6.056}, "sites": [["Ag", "1a", 0, 0, 0], ["Cu", "2f", 0.5, 0, 0.5], ["Ta", "1c", 0, 0, 0.5], ["Se", "4n", 0.2555, 0.2555, 0.2748]], "relaxed_in": "r²SCAN+rVV10", "starting_structure": "a calculated one, made by putting other elements into a structure from the Materials Project or the Crystallography Open Database and relaxing it with the learned potential PET-OMat"}, "values": {"host_band_gap_eV": 2.31, "stable_charges": null, "transition_levels": [{"charges": "+2/+1", "above_valence_band_eV": null, "below_conduction_band_eV": null}, {"charges": "+1/0", "above_valence_band_eV": 1.03, "below_conduction_band_eV": 1.28}, {"charges": "0/-1", "above_valence_band_eV": 2.07, "below_conduction_band_eV": 0.24}], "formation_energy_with_fermi_level_at_valence_band_top_eV": {"+2": null, "+1": 2.39, "0": 3.42, "-1": 5.49, "-2": 8.29}, "formation_energy_with_fermi_level_in_mid_gap_eV": 3.42, "growth_for_these_energies": {"favours_the_defect": "most", "chemical_potentials_from_elements_at_0_K_eV": {"Ta": -2.11, "Cu": -0.31}, "in_equilibrium_with": ["elemental Ag", "solid Ag₂Se from the Materials Project", "solid CuTaSe₃ (structure by analogy)", "solid Cu₃TaSe₄ from the Materials Project"]}, "opposite_growth": {"chemical_potentials_from_elements_at_0_K_eV": {"Ta": -2.92, "Cu": -0.47}, "in_equilibrium_with": ["solid Ag₂Se from the Materials Project", "solid CuTaSe₃ (structure by analogy)", "solid Cu₃TaSe₄ from the Materials Project", "solid AgSe₂ (structure by analogy)"], "adds_to_formation_energy_eV": 0.65}, "unpaired_electrons": {"+2": 0, "+1": 1, "0": 0, "-1": 1}, "capture_of_a_carrier": {"charge_before": 1, "captures": "electron", "zero_phonon_line_eV": 1.28, "relaxation_energy_eV": 0.03, "mean_phonon_energy_meV": null, "huang_rhys_factor": null, "classical_barrier_to_nonradiative_capture_eV": null, "emission_peak_if_radiative_eV": 1.25, "emission_width_at_300_K_eV": 0.09}}, "ground_state": {"method": "r²SCAN+rVV10", "program": "our DFT code", "energy_above_hull_meV_per_atom": 0, "magnetic_order": "none"}, "notes_on_the_results": {"notes": ["Aligned by the mean electrostatic potential, HSE06's valence-band top lies 0.43 eV below r²SCAN+rVV10's, and its conduction-band bottom 0.21 eV above r²SCAN+rVV10's, whose gap is 1.68 eV with the supercell's settings. These values leave out spin–orbit coupling, which narrows the ground state's gap by 0.03 eV. Unless it is said below, a deep level stays put while those edges move, so its depth changes by that edge's shift.", "At a charge of +2, it has 4 Se at 2.50 Å and 2 Ta at 2.90 Å, where Cu had 4 Se at 2.42 Å and 2 Ta at 2.83 Å. At a charge of +1, with one unpaired electron and 80% of the atoms' spin on three Ta, it has 4 Se at 2.50 Å and 2 Ta at 2.90 Å, where Cu had 4 Se at 2.42 Å and 2 Ta at 2.83 Å. At a charge of 0, it has 4 Se at 2.50 Å and 2 Ta at 2.92 Å, where Cu had 4 Se at 2.42 Å and 2 Ta at 2.83 Å. At a charge of −1, with one unpaired electron and 49% of the atoms' spin on one Ta, it has 4 Se at 2.50 Å and 2 Ta at 2.93 Å, where Cu had 4 Se at 2.42 Å and 2 Ta at 2.83 Å.", "Where a closed shell's last filled and first empty orbitals lay close in energy and were at least partly localised, our DFT code relaxed it in r²SCAN+rVV10 both without spin and as a triplet. For the charge of 0, where they lay 0.64 eV apart, the triplet lies 0.25 eV higher than the closed shell. For the charge of −2, where they lay 0.17 eV apart, the triplet puts an electron into the conduction band, and so isn't counted as a state of the defect; its total energy is 0.03 eV higher than the closed shell's. With the true, wider gap the defect might hold such a triplet, so the spin at −2 is unsure in r²SCAN+rVV10. No state with opposed spins and no net moment was sought.", "At a charge of +1 the defect can capture an electron from the conduction-band bottom, which frees 1.28 eV. The atoms then move, by 1.8 amu^½ Å in mass-weighted distance, and give 0.03 eV to phonons, so the emission peaks at 1.25 eV. They relax too little within the cell for the phonons' energy to be told from noise, but by a classical estimate the band is 0.09 eV wide at half its height at 300 K. As it came, that energy is 25 meV, for a Huang–Rhys factor of 1.1, which is only for information. The two states' parabolas cross 13.6 eV up, which is the classical barrier to capture without light. Any error in HSE06's gap passes into these energies. This isn't the light of a transition within Ta's own d or f shells, which wasn't calculated. With so little relaxation the barrier can't be told from noise either. In our tests in GaN, this method's emission peaks were 0.15 to 0.9 eV too low.", "This method gives each carrier all of its band edge's move from r²SCAN to HSE06, or none of it, though a carrier may really take a part. Carriers that several atoms near the defect share are given none, which may leave the calculated state too low at a charge of +2 and +1. So the energy at a charge of +2 turns on that, and isn't settled. That leaves the list of stable charges and the level (+2/+1) unsettled.", "These numbers aren't settled, and are only for information. The charges that came out stable are +2, +1, 0 and −1. With the Fermi level at the valence-band top, the formation energy came out at 2.33 eV at a charge of +2. Counted from the valence-band top, the runs put the level (+2/+1) at 0.06 eV.", "Each charge's spin was chosen at a k-point that splits degenerate levels, and in PBEsol unless another came close there or a triplet was run as above, so a higher one may be the true one. Only the nearest neighbours are listed, so longer bonds may be left out."], "on_the_method": {"known_error": "This sort of defect wasn't checked systematically, but donors' levels deeper than 0.1 eV were 0.4 eV from measured ones on average, and anion vacancies' 0.6 eV; formation energies were 0.5 eV off for Schottky and Frenkel pairs, nearly all in halides, and a like calculation of neutral oxygen vacancies was 0.8 eV off."}}, "run_times": {"this_property": ["Our DFT code, r²SCAN single point, 2 runs (8 atoms): 6 s (48 k-points) and 15 s (192 k-points) on 4 vCPUs (AMD EPYC).", "Our DFT code, r²SCAN single point with band energies, 2 runs (8 atoms, 48 k-points): 6 s (bands at 13 k-points) and 16 s (bands at 41 k-points) on 4 vCPUs (AMD EPYC).", "Our DFT code, HSE06 single point with band energies (8 atoms, 54 k-points, bands at 8 k-points): 92 s on 16 vCPUs (Intel Xeon).", "Our DFT code, r²SCAN single point with band energies (8 atoms, 5×5×5 k-mesh, bands at 4 k-points): 7 s on 4 vCPUs (AMD EPYC).", "Our DFT code, r²SCAN DFPT Γ-point phonons, permittivity and Born charges with their ground state (8 atoms, 5×5×5 k-mesh, further k-points of its own for the field's response): 52 s on 16 vCPUs (Intel Xeon).", "pydefect, finite-size charge corrections, 25 runs: 2 to 3 s each on 4 vCPUs (AMD EPYC), summing to 52 s.", "Our DFT code, r²SCAN+rVV10 relaxation of a supercell's atoms, to compare its spins, 4 runs (48 atoms, 1 k-point): from 84 s (2 steps) to 3.4 min (spin-polarised, 3 steps) on 4 vCPUs (Intel Xeon), summing to 8.7 min.", "Its runs, timed or not, include those on the perfect crystal, and any on an element, but not those behind its hull of competing phases."]}}